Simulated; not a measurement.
{"formula": "RbDyS2", "space_group": "R-3m", "property": "point defect", "of": {"defect": "Tm on Dy's site"}, "method": {"name": "r²SCAN+rVV10 supercell at one k-point, searched from several starting structures in PBEsol, corrected for its size, and set against HSE06's band edges, with the 4f electrons of Tm held in the core, as many as Tm³⁺ has", "program": "VASP 6.6.1, with our DFT code for the band edges and the permittivity, and pydefect 0.10.1 for the correction", "known_error": "This sort of defect wasn't checked systematically, but donors' levels deeper than 0.1 eV were 0.4 eV from measured ones on average, and anion vacancies' 0.6 eV; any level at which the 4f shell of Tm gains or loses an electron is missing, and so is any charge that needs one, and localised holes were up to 0.8 eV too deep; formation energies were 0.5 eV off for Schottky and Frenkel pairs, nearly all in halides, and a like calculation of neutral oxygen vacancies was 0.8 eV off."}, "notes": ["Charges from +2 to −2 were calculated, in a supercell of 48 atoms whose images lie 11.3 Å apart. There, at one mean-value k-point, away from Γ, VASP relaxed 15 defect structures with PBEsol, and then, with r²SCAN+rVV10, the best at each charge that the defect held. A relaxation stops, often at its first step in the second functional, once it is predicted to gain under 4 meV more in the first or 8 meV in the second, and that gain is counted. One that runs out of steps may have up to 50 meV left. The size correction (after Kumagai and Oba) uses a static permittivity of 7.3 to 13.0 by axis.", "The 4f electrons of Tm are held in the core, so any band edge, level or trapping that they would bring is left out.", "The remaining notes are on the crystal's structure and ground state.", "Dy is calculated as trivalent, with its 4f electrons held in the core, so their moment and levels are left out. Its PAW file is pslibrary's, regenerated with an added f projector that was set by agreement with VASP.", "The gap in r²SCAN+rVV10 is usually too narrow, but the 4f levels that are left out, above all Pr's and Tb's, can really lie inside a wide gap, and make the real one narrower still."], "caution": "Some of these results are doubtful; see the notes after them.", "values": {"host_band_gap_eV": 3.19, "stable_charges": [1, 0], "transition_levels": [{"charges": "+1/0", "above_valence_band_eV": 0.01, "below_conduction_band_eV": 3.19}], "formation_energy_with_fermi_level_at_valence_band_top_eV": {"+2": 0.6, "+1": 0.02, "0": 0.02}, "formation_energy_with_fermi_level_in_mid_gap_eV": 0.02, "growth_for_these_energies": {"favours_the_defect": "most", "chemical_potentials_from_elements_at_0_K_eV": {"Tm": -0.6, "Dy": -0.6}, "in_equilibrium_with": ["solid RbTmS₂ from the Materials Project"]}, "unpaired_electrons_outside_4f_shells": {"+1": 1, "0": 0}}, "structure": {"cell": {"a": 4.036, "c": 22.828}, "sites": [["Rb", "3a", 0, 0, 0], ["Dy", "3b", 0, 0, 0.5], ["S", "6c", 0, 0, 0.2312]], "relaxed_in": "r²SCAN+rVV10", "starting_structure": "a measured one from the Crystallography Open Database"}, "ground_state": {"method": "r²SCAN+rVV10", "program": "our DFT code", "energy_above_hull_meV_per_atom": 0, "magnetic_order_without_4f_moments": "none"}, "notes_on_the_results": {"notes": ["Aligned by the mean electrostatic potential, HSE06's valence-band top lies 0.36 eV below r²SCAN+rVV10's, and its conduction-band bottom 0.23 eV above r²SCAN+rVV10's, whose gap is 2.61 eV with the supercell's settings. The 4f electrons of Dy are held in the core, so any band edge, level or trapping that they would bring is left out. Unless it is said below, a deep level stays put while those edges move, so its depth changes by that edge's shift.", "At the level (+1/0) the hole is localised on a pair of S that were 3.71 Å apart. Its energy is taken from the orbital that it empties, in the distorted cell with that orbital filled, since r²SCAN would spread it out, and moves with the valence-band top from r²SCAN to HSE06. In our tests holes that spread this far over their neighbours came out 0.2 to 0.3 eV too deep in a cell of the usual size.", "At a charge of 0, it has 6 S at 2.73 Å, where Dy had 6 S at 2.76 Å. At a charge of +1 the defect has the localised hole. It is shared by two S, which close from 3.71 to 3.50 Å and hold 26% of its orbital each.", "At a charge of +2 it or the atoms near it can rearrange, but the best such structure that was found misses being stable by 0.58 eV where it comes nearest: it has 6 S at 2.56 to 2.73 Å, where Dy had 6 S at 2.76 Å, and lies 0.4 Å off the site, and 2 S atoms have moved 0.8 Å towards the defect's site, and two S have formed a bond of 2.16 Å.", "These further numbers aren't settled. The distortion that traps the hole costs 0.41 eV, so that its light would peak at 2.77 eV.", "At a charge of +1 the hole is no deeper than so loose a carrier can come out too deep, so it may not be localised at all. The level (+1/0) lies so near the valence-band top that the charge +1 may not be stable. An electron that might trap itself beside it wasn't sought. Only the nearest neighbours are listed, so longer bonds may be left out. HSE06 often makes so wide a gap too narrow, by a few tenths of an eV or, in the widest, by over 2 eV, so levels may lie further from one edge or both than is given, and one just inside the true gap may be missed. The edges' error also passes into the formation energies of charged states, and of those with a shallow or localised carrier."]}, "run_times": {"this_property": ["Our DFT code, r²SCAN single point, 2 runs (4 atoms): 5 s (100 k-points) and 6 s (432 k-points) on 4 vCPUs (AMD EPYC).", "Our DFT code, r²SCAN single point with band energies, 3 runs (4 atoms): from 5 s (100 k-points, bands at 8 k-points) to 6 s (196 k-points, bands at 4 k-points) on 4 vCPUs (AMD EPYC), summing to 17 s.", "Our DFT code, HSE06 single point (4 atoms, 100 k-points): 11 s on 16 vCPUs (AMD EPYC).", "Our DFT code, r²SCAN DFPT Γ-point phonons, permittivity and Born charges with their ground state (4 atoms, 100 k-points, 240-point k-mesh for the field's response in a reduced basis, 1,400-point k-mesh for the sum of the electric susceptibility): 2.7 min on 4 vCPUs (AMD EPYC).", "pydefect, finite-size charge corrections, 16 runs: 2 to 4 s each on 4 vCPUs (AMD EPYC), summing to 39 s.", "Its runs, timed or not, include those on the perfect crystal, and any on an element, but not those behind its hull of competing phases."]}}